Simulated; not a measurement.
{"formula": "LaRuH5", "space_group": "P2_1/m", "property": "band gap", "method": {"name": "HSE06, without phonons or spin–orbit coupling", "program": "dft", "known_error": "In our tests HSE06 closed several narrow gaps, of up to 0.3 eV, and an optical one of 0.75 eV. A zero can also be false where the real crystal has a lower symmetry."}, "values": {"band_gap_eV": 0.0}, "structure": {"cell": {"a": 4.719, "b": 4.709, "c": 6.381, "beta": 110.76}, "sites": [["La", "2e", 0.1303, 0.25, 0.282], ["Ru", "2e", 0.3765, 0.25, 0.8303], ["H", "2e", 0.0046, 0.25, 0.6877], ["H", "4f", 0.2972, 0.5162, 0.009], ["H", "4f", 0.3692, -0.0008, 0.643]], "relaxed_in": "r²SCAN", "starting_structure": "a guess, made by putting other elements into another crystal's structure, and relaxing or resizing it with learned potentials"}, "ground_state": {"method": "r²SCAN", "program": "dft", "energy_above_hull_meV_per_atom": 0, "band_gap_eV": 0.0, "magnetic_order": "none"}, "notes_on_the_results": {"notes": ["The valence and conduction bands overlap, by at least 0.22 eV."]}, "run_times": {"this_property": ["HSE06 single point with band energies (14 atoms, 126 k-points, bands at 10 k-points): 26 s on 16 vCPUs (Intel Xeon).", "HSE06 single point (14 atoms, 126 k-points): 19 s on 16 vCPUs (Intel Xeon).", "Together these used 12 vCPU-minutes."]}}